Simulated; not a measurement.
{"formula": "TlCuSe2", "space_group": "I-42d", "property": "relaxed structure and ground state", "method": {"name": "LDA", "program": "dft", "in_general": "The crystal is relaxed with density functional theory in a plane-wave PAW code, using LDA, the local density approximation, with spin. DFT starts from a learned potential's guess (PET-MAD or PET-OMat) where that lies near the starting structure, and from the starting structure too where the guess goes far. A few collinear magnetic orders are tried wherever a moment survives, and the relaxation keeps the starting symmetry unless such an order lowers it. All this is at 0 K, for perfectly ordered crystals, without zero-point energy, spin–orbit coupling, a Hubbard U or long-range dispersion forces.", "caveats": ["Its PAW files were made for PBE, and in tests two programs' LDA formation energies typically differed by 0.01 eV per atom, and by 0.02 in oxides."]}, "structure": {"cell": {"a": 5.778, "c": 11.623}, "sites": [["Tl", "4a", 0, 0, 0], ["Cu", "4b", 0, 0, 0.5], ["Se", "8d", 0.2993, 0.25, 0.125]], "relaxed_in": "LDA", "starting_structure": "a measured one from the Crystallography Open Database", "before_relaxation": {"space_group": "I-42d", "cell": {"a": 5.844, "c": 11.623}, "sites": [["Tl", "4a", 0, 0, 0], ["Cu", "4b", 0, 0, 0.5], ["Se", "8d", 0.27, 0.25, 0.125]]}}, "values": {"volume_Å3_per_atom": 24.25, "density_g_per_cm3": 7.29, "formation_energy_eV_per_atom": -0.196, "band_gap_eV": 0.0, "magnetic_order": "none"}, "measured": ["Measured at an unlisted temperature: a = 5.844 Å and c = 11.623 Å (Hahn et al., Zeitschrift für anorganische und allgemeine Chemie 271, 153, 1953; COD 1542209). The relaxed volume is 2.2% smaller. In the measured cell, the relaxed fractional coordinates put every atom within 0.18 Å of its measured place."], "notes_on_the_results": {"notes": ["Relaxed TlCuSe₂: space group I-42d, 8 atoms in the primitive cell, 24.25 Å³ per atom, 7.29 g/cm³", "Neighbours: Tl has 4 Se at 2.68 Å [TlSe₄ tetrahedron, angles 107 to 114°]. Cu has 4 Se at 2.35 Å [CuSe₄ tetrahedron, angles 104 to 112°]. Se has 2 Cu at 2.35 Å (121° apart) and 2 Tl at 2.68 Å.", "Formation energy: −0.196 eV per atom, from hcp Tl (space group P6_3/mmc), fcc Cu (space group Fm-3m) and trigonal Se (space group P3_121).", "Magnetism: no moments. No lower state came from starting with parallel spins.", "Band gap (LDA): none, as the valence and conduction bands overlap, by at least 0.10 eV. The density of states at the Fermi level, averaged over about 0.1 eV, is 0.07 per eV per atom."]}, "run_times": {"this_calculation": ["LDA single point, 5 runs (8 atoms): from 7 s (200 k-points, light settings) to 21 s (432 k-points) on 4 vCPUs, summing to 67 s.", "LDA relaxation (8 atoms, 200 k-points, 5 steps): 19 s on 4 vCPUs (AMD EPYC).", "LDA single point with band energies, 3 runs (8 atoms, 245 k-points): from 8 s (bands at 7 k-points) to 24 s (bands at 105 k-points) on 4 vCPUs (AMD EPYC), summing to 40 s.", "LDA single point with band energies (8 atoms, 245 k-points, bands at 336 k-points): 16 s on 16 vCPUs (AMD EPYC).", "Together these used 13 vCPU-minutes."]}}